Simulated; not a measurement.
{"formula": "Sc2O2S", "space_group": "P6_3/mmc", "property": "point defect", "of": {"defect": "Mg on Sc's site"}, "method": {"name": "HSE06 supercell at one k-point, with the atoms held where r²SCAN left them after a search in PBEsol, and corrected for its size", "program": "VASP 6.6.1, with our DFT code for the band gap and the permittivities, and pydefect 0.10.1 for the correction", "known_error": "Only two deep acceptors' levels were checked, which were 0.06 and 0.13 eV deeper than measured."}, "notes": ["Charges from +1 to −1 were calculated, in a supercell of 90 atoms whose images lie 10.6 Å apart. There, at one mean-value k-point, away from Γ, VASP relaxed ten defect structures with PBEsol, and then, with r²SCAN, the best at each charge that the defect held. A relaxation stops, often at its first step in the second functional, once it is predicted to gain under 4 meV more in the first or 8 meV in the second, and that gain is counted. One that runs out of steps may have up to 50 meV left. The size correction (after Kumagai and Oba) uses a static permittivity of 15.2 to 19.6 by axis.", "Only the nearest neighbours are listed, so longer bonds may be left out.", "The remaining notes are on the crystal's structure and ground state.", "The gap in r²SCAN is typically 20 to 30% too narrow, by our tests."], "caution": "Some of these results are doubtful; see the notes after them.", "structure": {"cell": {"a": 3.528, "c": 12.543}, "sites": [["Sc", "4f", "1/3", "2/3", 0.1065], ["O", "4f", "1/3", "2/3", 0.5652], ["S", "2b", 0, 0, 0.25]], "relaxed_in": "r²SCAN", "starting_structure": "a measured one from the Crystallography Open Database"}, "values": {"host_band_gap_eV": 3.18, "stable_charges": [0, -1], "transition_levels": [{"charges": "0/-1", "above_valence_band_eV": null, "below_conduction_band_eV": null}]}, "ground_state": {"method": "r²SCAN", "program": "our DFT code", "energy_above_hull_meV_per_atom": 0, "magnetic_order": "none"}, "notes_on_the_results": {"notes": ["VASP then ran HSE06 on two of the defect's structures and on the perfect cell, with the atoms held. Those are the states that were stable in r²SCAN or might become so, and the hybrid hasn't tested any other charge. The valence-band top is the perfect cell's highest level, moved by r²SCAN's step from its k-point to the true top, and the gap of 3.2 eV is HSE06's by our DFT code.", "A carrier is widely spread in the hybrid. In so small a cell its exchange with itself and the size correction then make its level too deep, so that isn't settled. In our tests such acceptors came out 0.15 to 0.35 eV deeper than measured.", "As the Fermi level rises through the gap, the defect's charge goes from 0 to −1. (0/−1) isn't settled, and came out 0.21 eV above the valence-band top and 2.97 eV below the conduction-band bottom. No positive state was found to be stable in the gap.", "Counting from the valence-band top, the study from r²SCAN's energies, in the same gap, has (0/−1) shallow, about 0.061 eV from the valence-band top by a hydrogen-like model.", "At a charge of −1, it has 4 O at 2.12 to 2.17 Å and 3 S at 2.76 Å, where Sc had 4 O at 2.10 to 2.15 Å and 3 S at 2.72 Å. At a charge of 0, with one unpaired electron, it has 4 O at 2.11 to 2.14 Å and 3 S at 2.77 to 2.81 Å, where Sc had 4 O at 2.10 to 2.15 Å and 3 S at 2.72 Å.", "At a charge of 0 a carrier has a wide orbital, which in so small a cell gains up to 0.11 eV too much by exchange with itself, so it may be bound that much less.", "HSE06 often makes so wide a gap too narrow, by a few tenths of an eV or, in the widest, by over 2 eV, so levels may lie further from one edge or both than is given, and one just inside the true gap may be missed."]}, "run_times": {"this_property": ["Our DFT code, r²SCAN single point (10 atoms, 98 k-points): 7 s on 4 vCPUs (AMD EPYC).", "Our DFT code, HSE06 single point with band energies (10 atoms, 98 k-points, bands at 1 k-point): 37 s on 16 vCPUs (AMD EPYC).", "Our DFT code, r²SCAN single point with band energies (10 atoms, 192 k-points, bands at 4 k-points): 7 s on 4 vCPUs (AMD EPYC).", "Our DFT code, r²SCAN DFPT Γ-point phonons, permittivity and Born charges with their ground state (10 atoms, 98 k-points, further k-points of its own for the field's response): 21 s on 16 vCPUs (AMD EPYC).", "pydefect, finite-size charge corrections, 11 runs: 2 to 4 s each on 4 vCPUs, summing to 27 s.", "Its runs, timed or not, include those on the perfect crystal, and the semilocal search for the defect's structures."]}}